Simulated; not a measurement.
{"property": "formation energy and charge levels of a defect in a 2D semiconductor or insulator", "host": "monolayer WSe₂ (2H)", "formula": "WSe2", "defect": "Zr on a site of W beside a vacancy on a site of Se", "symbol": "Zr_W–v_Se", "series": ["Atoms on a site of W, beside a vacancy on a site of Se, in monolayer WSe₂, with what is put in changing", "Monolayers with Zr on the site of a cation beside a vacancy on the site of an anion, with the host changing"], "method": "Plane-wave PAW DFT in our DFT code, on a free-standing monolayer that repeats only in its plane, with no symmetry and no vibrations. r²SCAN+rVV10 made 65 rough relaxations in a cell of 48 sites at one k-point, from different sites, remade bonds, random moves and net spins, and from the lowest neutral shapes among 120 relaxations in the learned potential PET-MAD and in another. r²SCAN+rVV10 relaxed the lowest few at each charge in the main cell of 108 sites at Γ, and HSE06, which has no dispersion here, relaxed the lowest few of those, and each charge's shape at the next. r²SCAN+rVV10 also tried HSE06's lowest. rev-vdW-DF2 relaxed only r²SCAN+rVV10's lowest, or failing that HSE06's. Each of these three functionals has its own lattice, which is held. Forces were brought under 0.025 eV/Å. The charges from −2 to +2 were tried. The screened hybrid is a single point on HSE06's structure. It is r²SCAN with a share of exact exchange that follows the sheet's calculated screening, from 6% at short range to 100% at long range. Spin–orbit coupling is only in the values that name it, which are single points with any moment along the normal. Each listed charge's lowest state in the main cell was tested by our DFT code's search for lower electronic states. A charged cell is corrected to a lone defect by our own form of the dielectric-slab correction (after Komsa and others, Phys. Rev. X 4, 031044), with r²SCAN+rVV10's static polarisabilities and the far atoms' potentials. VASP 6.6.1 repeated r²SCAN+rVV10's structures as single points.", "lab_check_and_known_error": "This kind missed its lab check for levels, sites and ionisation energies, and passed it for the type of doping. The levels were measured by tunnelling in Mo and W dichalcogenides on substrates, while these sheets are free, and are themselves uncertain by 0.1 to 0.35 eV. With spin–orbit shifts added, HSE06's one-electron levels missed 21 measured depths by 0.30 eV on average (14% of the gap, against a mark of 10%), mostly by being shallower, and ordered 87% of clearly different pairs rightly. Its charge transition levels missed 12 by 0.29 eV (15%), the screened hybrid's by 0.27 (14%), and both ordered only 55% rightly. HSE06 had the measured type of doping in 24 of 26 cases, and the site, shape or spin in 10 of 14, some of them measured on thicker crystals, and two hosts' ionisation energies missed by 3% on average. Before doubtful measurements were set aside those were 25 of 29, 10 of 15 and, for three hosts, 6%. No formation energy was checked against a measurement. In r²SCAN+rVV10, and mostly in Mo and W dichalcogenides, a cell about twice as large moved formation energies and levels by 0.02 eV on average (under 1% of the mean energy or gap), though a shallow carrier's can move by 0.2. In that functional VASP repeated 49 formation energies to 0.02 eV on average (0.7% of their mean size), and 99 levels to under 0.01 eV (0.3% of the gap). In 59 cases from across this kind, a search with three times the starts found an HSE06 state that was over 0.1 eV lower (4% of a typical gap) at 10 of 195 charges, by up to 0.85 eV, though at none in a Mo or W dichalcogenide.", "definitions": "A defect counts as named while its guests stay near their sites and no other atom leaves its own by most of a bond. Other defects of the same atoms, such as swaps, weren't searched in full. Charge transition levels are thermodynamic, between the lowest shapes and spins found at each charge, and include the weakly screened energy of charging a sheet in vacuum. Of the band gaps, only the screened hybrid's and G₀W₀'s have that energy too, so a level just beyond another method's edge (a negative depth) can be inside a free sheet's gap. The screened hybrid's depths can be a few tenths of an eV too large, as its gap is mostly wider than G₀W₀'s and lacks spin–orbit coupling. A substrate or a dielectric would narrow the gap, and make donors and acceptors shallower. A carrier spreads over the cell if its mean weight on the outer half of the atoms is over 60% of that on all. A charge that is only such a carrier isn't counted, and a method that doesn't hold a charge has no value for its levels. A defect that is positive at mid-gap acts as a donor, and one that is negative as an acceptor, while a neutral one may still be a deep trap. There two charges are given where a level lies within 0.1 eV, and a neutral defect's spread carrier counts as given up. The screening length is 2π times the in-plane polarisability. One-electron levels are Kohn–Sham eigenvalues above that method's valence band, aligned by the far atoms with no charge correction. They're among the ten bands on either side of the last filled one, less those that spread over the cell. Without spin or spin–orbit coupling each holds two electrons. HSE06's solid reservoirs have r²SCAN+rVV10's cells, which are scaled to its own minimum unless they hold layers, chains or molecules. In a limit that is rich in one of the host's elements, the monolayer sets the other's, and no further compound is considered. A method in which the monolayer is unstable against its elements has no such limits. Heights count from the bent sheet, and nearest atoms are in Å from the defect's middle, with z along the normal. Moments are Hirshfeld's. A small v is a vacancy.", "notes": ["Zr_W–v_Se(+1) has another spin within 0.05 eV in HSE06, so its spin is undecided.", "Zr_W–v_Se(0) has another spin within 0.05 eV in HSE06, so its spin is undecided.", "Zr_W–v_Se(0) ended with other moments in r²SCAN+rVV10 with spin–orbit coupling than it started with.", "At the charge +2, HSE06 didn't hold a further hole at the defect.", "In the screened hybrid the charge +1 is stable over less than 0.15 eV, which is within the method's error."], "host_values": {"lattice_constants_Å": {"HSE06": [3.287], "r²SCAN+rVV10": [3.299], "rev-vdW-DF2": [3.304]}, "bonds_in_HSE06_Å": {"W–Se": [2.52]}, "band_gap_eV": {"HSE06": 2.08, "screened hybrid": 2.58, "r²SCAN+rVV10": 1.7, "rev-vdW-DF2": 1.6, "r²SCAN+rVV10 with spin–orbit coupling": 1.41, "G₀W₀ from r²SCAN, on HSE06's structure": 2.35}, "valence_band_from_the_vacuum_eV": {"HSE06": -5.47, "screened hybrid": -5.77, "r²SCAN+rVV10": -5.34, "rev-vdW-DF2": -5.31, "r²SCAN+rVV10 with spin–orbit coupling": -5.09}, "static_screening_length_in_r²SCAN+rVV10_Å": 44.1, "formation_energy_eV_per_formula_unit": {"HSE06": -1.94, "r²SCAN+rVV10": -1.62, "rev-vdW-DF2": -1.48}}, "formation_energy_when_neutral_eV": {"from hcp Zr, bcc W and solid Se (P3_121)": {"HSE06": 1.72, "r²SCAN+rVV10": 1.52, "rev-vdW-DF2": 1.57, "r²SCAN+rVV10 in VASP": 1.49}, "on the two limits": "They are lower bounds, since a guest's own compounds with the host's elements may form first, which can raise them by several eV.", "W-rich, with Zr from hcp Zr": {"HSE06": 0.74, "r²SCAN+rVV10": 0.7, "rev-vdW-DF2": 0.83}, "Se-rich, with Zr from hcp Zr": {"HSE06": -0.23, "r²SCAN+rVV10": -0.11, "rev-vdW-DF2": 0.09}}, "energy_to_part_it_into_its_two_neutral_defects_eV": {"HSE06": 0.22, "r²SCAN+rVV10": 0.19, "rev-vdW-DF2": 0.19}, "charge_with_the_Fermi_level_at_mid_gap": {"HSE06": "-1", "screened hybrid": "-1", "r²SCAN+rVV10": "-1", "rev-vdW-DF2": "-1"}, "charges_stable_within_the_gap": {"HSE06": [0, -1, -2], "screened hybrid": [1, 0, -1, -2]}, "charge_transition_levels": [{"transition": "(+1/0)", "from_the_vacuum_eV": {"HSE06": -5.63, "screened hybrid": -5.63, "r²SCAN+rVV10": -5.58, "rev-vdW-DF2": -5.59, "r²SCAN+rVV10 in VASP": -5.57}, "above_the_valence_band_eV": {"HSE06": -0.16, "screened hybrid": 0.14, "r²SCAN+rVV10": -0.23, "rev-vdW-DF2": -0.28}, "below_the_conduction_band_eV": {"HSE06": 2.23, "screened hybrid": 2.44, "r²SCAN+rVV10": 1.93, "rev-vdW-DF2": 1.88}}, {"transition": "(0/-1)", "from_the_vacuum_eV": {"HSE06": -4.84, "screened hybrid": -4.84, "r²SCAN+rVV10": -4.82, "rev-vdW-DF2": -4.84, "r²SCAN+rVV10 with spin–orbit coupling": -4.7, "r²SCAN+rVV10 in VASP": -4.82}, "above_the_valence_band_eV": {"HSE06": 0.64, "screened hybrid": 0.92, "r²SCAN+rVV10": 0.53, "rev-vdW-DF2": 0.48, "r²SCAN+rVV10 with spin–orbit coupling": 0.38}, "below_the_conduction_band_eV": {"HSE06": 1.44, "screened hybrid": 1.65, "r²SCAN+rVV10": 1.18, "rev-vdW-DF2": 1.12, "r²SCAN+rVV10 with spin–orbit coupling": 1.03}}, {"transition": "(-1/-2)", "from_the_vacuum_eV": {"HSE06": -3.92, "screened hybrid": -3.93, "r²SCAN+rVV10": -3.92, "rev-vdW-DF2": -3.97, "r²SCAN+rVV10 with spin–orbit coupling": -3.87, "r²SCAN+rVV10 in VASP": -3.92}, "above_the_valence_band_eV": {"HSE06": 1.56, "screened hybrid": 1.84, "r²SCAN+rVV10": 1.43, "rev-vdW-DF2": 1.34, "r²SCAN+rVV10 with spin–orbit coupling": 1.22}, "below_the_conduction_band_eV": {"HSE06": 0.52, "screened hybrid": 0.74, "r²SCAN+rVV10": 0.27, "rev-vdW-DF2": 0.26, "r²SCAN+rVV10 with spin–orbit coupling": 0.19}}], "agreement_of_the_methods": "HSE06, r²SCAN+rVV10 and rev-vdW-DF2 agree on the sign of the formation energy from the elements, and span 0.20 eV, or 12% of the largest. HSE06, screened hybrid, r²SCAN+rVV10 and rev-vdW-DF2 agree on its charge at mid-gap. From the vacuum, the 4 functionals' (+1/0) levels span 0.05 eV, or 2% of HSE06's gap. From the vacuum, the 4 functionals' (0/-1) levels span 0.02 eV, or 1% of HSE06's gap. From the vacuum, the 4 functionals' (-1/-2) levels span 0.05 eV, or 2% of HSE06's gap.", "states": [{"charge": 1, "method": "HSE06", "net_spin_μB": 3, "structure": "One Zr lies 0.05 Å along the normal and 0.15 Å sideways from a site of W, with 5 Se at 2.64 Å and 6 W at 3.22 (×2), 3.35 (×2) and 3.49 (×2) Å. A site of Se is empty, and around it W–W is 3.12 Å, against 3.29 Å in the perfect sheet. The two sites are 2.52 Å apart.", "largest_moments_μB": ["Zr 0.42", "W 0.33", "W 0.33", "W 0.31", "W 0.31", "W 0.21", "W 0.21"], "Bader_charges_e": ["Zr +1.75"], "one_electron_levels_in_the_gap_eV": {"HSE06": ["1.65: up, empty, 65% on W, 30% on Se, 5% on Zr", "1.73: up, empty, 53% on W, 36% on Se, 12% on Zr", "1.80: up, empty, 74% on W, 25% on Se", "0.43: down, empty, 60% on W, 31% on Se, 9% on Zr", "0.49: down, empty, 60% on W, 28% on Se, 12% on Zr", "0.58: down, empty, 53% on W, 34% on Se, 14% on Zr", "1.82: down, empty, 69% on W, 27% on Se"]}, "charge_correction_eV": 0.7, "nearest_atoms": ["Zr 0.00 -0.87 -0.01", "Se 1.72 -1.98 1.66", "Se -1.72 -1.98 1.66", "Se 1.70 -2.02 -1.68", "Se -1.70 -2.02 -1.68", "Se 0.00 0.98 -1.90", "W 1.56 1.93 -0.20", "W -1.56 1.94 -0.20", "Se -3.11 0.90 1.54", "Se 3.11 0.90 1.55", "Se -1.57 3.69 1.57", "Se 1.57 3.69 1.57", "W 3.35 -1.04 -0.04", "W -3.35 -1.04 -0.04", "W 1.71 -3.92 0.01", "W -1.71 -3.92 0.01"], "next_states_found": [{"higher_by_eV": {"HSE06": 0.01}, "net_spin_μB": 1, "structure": "One Zr lies 0.05 Å along the normal and 0.16 Å sideways from a site of W, with 5 Se at 2.64 Å and 6 W at 3.21 (×2), 3.36 (×2) and 3.50 (×2) Å. A site of Se is empty, and around it W–W is 3.13 Å, against 3.29 Å in the perfect sheet. The two sites are 2.52 Å apart. Its moments are opposed (a broken-symmetry state), so this isn't a true gap between multiplets."}]}, {"charge": 0, "method": "HSE06", "net_spin_μB": 2, "structure": "One Zr lies 0.17 Å sideways from a site of W, with 5 Se at 2.63 (×3) and 2.67 (×2) Å and 6 W at 3.12, 3.19, 3.27, 3.39, 3.48 and 3.52 Å. A site of Se is empty, and around it W–W is 3.11 Å, against 3.29 Å in the perfect sheet. The two sites are 2.52 Å apart.", "largest_moments_μB": ["W 0.45", "W 0.33", "W 0.31", "Zr 0.25", "W 0.22", "W -0.07"], "Bader_charges_e": ["Zr +1.73"], "one_electron_levels_in_the_gap_eV": {"HSE06": ["1.81: up, empty, 68% on W, 27% on Se, 5% on Zr", "1.87: up, empty, 62% on W, 33% on Se, 6% on Zr", "0.58: down, empty, 60% on W, 30% on Se, 10% on Zr", "0.69: down, empty, 54% on W, 33% on Se, 12% on Zr", "1.93: down, empty, 67% on W, 28% on Se, 5% on Zr"], "r²SCAN+rVV10 with spin–orbit coupling": ["0.14: empty", "0.19: empty", "1.32 (×2): empty"]}, "nearest_atoms": ["Zr -0.02 -0.86 -0.03", "Se 1.73 -1.99 1.64", "Se -1.68 -1.99 1.67", "Se 1.72 -2.03 -1.69", "Se -1.67 -2.03 -1.70", "W -1.55 1.85 -0.17", "Se 0.01 0.96 -1.93", "W 1.56 1.91 -0.21", "Se 3.12 0.88 1.53", "Se -3.14 0.91 1.58", "Se 1.59 3.66 1.57", "Se -1.57 3.66 1.57", "W -3.28 -1.00 -0.04", "W -1.69 -3.91 0.00", "W 3.37 -1.06 -0.05", "W 1.73 -3.93 0.00"], "next_states_found": [{"higher_by_eV": {"HSE06": 0.01}, "net_spin_μB": 0, "structure": "One Zr lies 0.18 Å sideways from a site of W, with 5 Se at 2.63 (×3) and 2.66 (×2) Å and 6 W at 3.12, 3.19, 3.27, 3.39, 3.48 and 3.53 Å. A site of Se is empty, and around it W–W is 3.11 Å, against 3.29 Å in the perfect sheet. The two sites are 2.52 Å apart. Its moments are opposed (a broken-symmetry state), so this isn't a true gap between multiplets."}, {"higher_by_eV": {"HSE06": 0.07}, "net_spin_μB": 2, "structure": "One Zr lies 0.06 Å sideways from a site of W, with 5 Se at 2.62 (×4) and 2.66 Å and 6 W at 3.29 (×2), 3.34 (×2) and 3.36 (×2) Å. A site of Se is empty, and around it W–W is 3.09 Å, against 3.29 Å in the perfect sheet. The two sites are 2.52 Å apart."}]}, {"charge": -1, "method": "HSE06", "net_spin_μB": 1, "structure": "One Zr lies 0.18 Å sideways from a site of W, with 5 Se at 2.61 and 2.65 (×4) Å and 6 W at 3.10 (×2), 3.30 (×2) and 3.51 (×2) Å. A site of Se is empty, and around it W–W is 3.09 Å, against 3.29 Å in the perfect sheet. The two sites are 2.52 Å apart.", "largest_moments_μB": ["W 0.32", "W 0.32", "Zr 0.09"], "Bader_charges_e": ["Zr +1.71"], "one_electron_levels_in_the_gap_eV": {"HSE06": ["2.07: up, empty, 61% on W, 33% on Se, 6% on Zr", "0.05: down, filled, 63% on W, 30% on Se, 7% on Zr", "0.82: down, empty, 57% on W, 34% on Se, 10% on Zr", "2.08: down, empty, 67% on W, 29% on Se"], "r²SCAN+rVV10 with spin–orbit coupling": ["0.03: filled", "0.29: empty", "1.39 (×2): empty"]}, "charge_correction_eV": 0.77, "nearest_atoms": ["Zr 0.00 -0.86 -0.05", "Se -1.69 -1.99 1.65", "Se 1.69 -1.99 1.65", "W 1.55 1.83 -0.17", "W -1.55 1.83 -0.17", "Se -1.69 -2.04 -1.71", "Se 1.69 -2.04 -1.71", "Se 0.00 0.94 -1.95", "Se 3.14 0.89 1.57", "Se -3.14 0.89 1.57", "Se -1.58 3.64 1.57", "Se 1.58 3.64 1.57", "W 3.30 -1.01 -0.05", "W -3.30 -1.01 -0.05", "W 1.72 -3.92 0.00", "W -1.72 -3.92 0.00"]}, {"charge": -2, "method": "HSE06", "net_spin_μB": 0, "structure": "One Zr lies 0.11 Å sideways from a site of W, with 5 Se at 2.63 Å and 6 W at 3.16 (×2), 3.29 (×2) and 3.40 (×2) Å. A site of Se is empty, and around it W–W is 3.07 Å, against 3.29 Å in the perfect sheet. The two sites are 2.52 Å apart.", "Bader_charges_e": ["Zr +1.72"], "one_electron_levels_in_the_gap_eV": {"HSE06": ["0.02: filled, 65% on W, 27% on Se, 7% on Zr", "0.15: filled, 54% on W, 34% on Se, 13% on Zr", "0.25: filled, 63% on W, 28% on Se, 8% on Zr", "0.29: filled, 60% on W, 32% on Se, 8% on Zr"], "r²SCAN+rVV10 with spin–orbit coupling": ["0.05 (×2): filled", "0.22 (×2): filled"]}, "charge_correction_eV": 3.03, "nearest_atoms": ["Zr 0.00 -0.90 -0.10", "Se -1.68 -1.94 1.65", "Se 1.68 -1.94 1.65", "W 1.53 1.87 -0.17", "W -1.53 1.87 -0.17", "Se -1.70 -2.00 -1.76", "Se 1.70 -2.00 -1.76", "Se 0.00 0.97 -1.95", "Se 3.13 0.92 1.56", "Se -3.13 0.92 1.56", "Se -1.57 3.68 1.57", "Se 1.57 3.68 1.57", "W 3.29 -0.99 -0.06", "W -3.29 -0.99 -0.06", "W 1.66 -3.87 -0.02", "W -1.66 -3.87 -0.02"]}], "run_times": ["r²SCAN+rVV10 single point in our DFT code (48 atoms): 18 s on 4 vCPUs (AMD EPYC).", "r²SCAN+rVV10 rough relaxations of the search, up to eight in turn, in our DFT code, 15 runs (47 atoms): 86 to 4,185 s each on 4 vCPUs (AMD EPYC, Intel Xeon).", "relaxations with a learned potential, and not DFT (47 atoms): 9 s on one shared H100.", "relaxations with the learned potential PET-MAD, and not DFT (47 atoms): 64 s on 16 vCPUs (Intel Xeon).", "r²SCAN+rVV10 single point in our DFT code, 6 runs (107 to 108 atoms): 36 to 212 s each on 16 vCPUs (AMD EPYC, Intel Xeon).", "r²SCAN+rVV10 relaxation in our DFT code, 12 runs (107 atoms): 68 to 646 s each on 16 vCPUs (AMD EPYC, Intel Xeon).", "HSE06 single point in our DFT code (108 atoms): 14 s on one H200.", "HSE06 relaxation in our DFT code, 8 runs (107 atoms): 184 to 650 s each on 16 vCPUs (AMD EPYC, Intel Xeon).", "HSE06 relaxation in our DFT code, 2 runs (107 atoms): 12 to 20 s each on one H200.", "HSE06 search for a lower electronic state in our DFT code, 4 runs (107 atoms): 39 to 50 s each on one H200.", "r²SCAN+rVV10 search for a lower electronic state in our DFT code, 5 runs (107 atoms): 238 to 558 s each on 16 vCPUs (AMD EPYC, Intel Xeon).", "screened hybrid single point in our DFT code (108 atoms): 24 s on one H100.", "screened hybrid single point with a search for a lower electronic state in our DFT code, 4 runs (107 atoms): 40 to 112 s each on one H200.", "rev-vdW-DF2 single point in our DFT code (108 atoms): 27 s on 16 vCPUs (AMD EPYC).", "rev-vdW-DF2 relaxation with a search for a lower electronic state in our DFT code, 4 runs (107 atoms): 89 to 586 s each on 16 vCPUs (AMD EPYC, Intel Xeon).", "r²SCAN+rVV10 spin–orbit single point in our DFT code (108 atoms): 14 s on one H100.", "r²SCAN+rVV10 spin–orbit single point with a search for a lower electronic state in our DFT code, 4 runs (107 atoms): 17 to 88 s each on one H200."]}